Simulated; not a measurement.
{"formula": "RbHg3F9", "space_group": "P6/mmm", "property": "relaxed structure and formation energy", "method": {"name": "r²SCAN", "program": "dft", "known_error": "On oxides and halides in our tests, it missed measured formation enthalpies by 0.07 eV per atom and volumes by 1% on average. Its competing phases and elements may have used any of our builds. Put on one zero, their energies agreed within 0.13 meV per atom in nine of ten, but about one magnetic run in fifty ended in another state."}, "notes": ["A learned potential took the relaxation's first steps, and DFT finished it. No distortion of lower symmetry was looked for, except any that an order of spins or orbitals brings, so the crystal may be unstable against one.", "The values with spin–orbit coupling rest on a further run, with no atom moved. All the others leave it out.", "The hull is built from a list of measured and predicted phases of these elements, in the same method. Most of those were relaxed by a learned potential and then loosely by DFT, which in a few left the potential's cell as it was.", "The states at the Fermi level are averaged over about 0.1 eV.", "A label such as F1 counts that element's sites, in the structure's order.", "The formation energy is relative to bcc Rb, solid Hg and F₂ molecules.", "Our list of phases has no other structure of this formula, so none was compared."], "caution": "Some of these results are doubtful; see the notes after them.", "values": {"formation_energy_eV_per_atom": -1.593, "energy_above_hull_meV_per_atom": 62, "cohesive_energy_eV_per_atom": 2.37, "band_gap_eV": 0.0, "states_at_fermi_level_per_eV_per_atom": 0.31, "unenhanced_sommerfeld_coefficient_mJ_per_K2_per_mol_of_atoms": 0.72, "density_g_per_cm3": 5.74, "volume_Å3_per_atom": 19.11, "magnetic_order": "none", "list_of_orders": [{"order": "parallel spins", "energy_meV_per_magnetic_atom": -3.4}, {"order": "no moments", "energy_meV_per_magnetic_atom": 0}], "formation_energy_with_spin_orbit_eV_per_atom": -1.598, "band_gap_with_spin_orbit_eV": 0.0, "states_at_fermi_level_with_spin_orbit_per_eV_per_atom": 0.31, "dimensions_of_bonding": 3, "is_polar": false, "nearest_neighbours_Å": {"Hg–F": 2.14, "Rb–F": 3.48}, "neighbours": {"Rb": "12 F at 3.48 Å [6 more F at 4.09 Å]", "Hg": "6 F (2 at 2.14 and 4 at 2.20 Å) [HgF₆ octahedron, angles 77 to 103°]", "F1": "2 Hg at 2.14 Å (180° apart)", "F2": "2 Hg at 2.20 Å (137° apart) and 2 Rb at 3.48 Å"}, "lowest_mixture_of_other_formulas": [{"formula": "RbHg2F8", "space_group": "P-1", "share_of_atoms": 0.423, "formation_energy_eV_per_atom": -1.542, "structure_is_by_analogy": true}, {"formula": "HgF2", "space_group": "Fm-3m", "share_of_atoms": 0.346, "formation_energy_eV_per_atom": -1.614, "structure_is_from": "the Materials Project"}, {"formula": "RbHgF4", "space_group": "C2/c", "share_of_atoms": 0.231, "formation_energy_eV_per_atom": -1.924, "structure_is_from": "Alexandria"}], "energy_above_that_mixture_meV_per_atom": 62}, "structure": {"cell": {"a": 8.181, "c": 4.285}, "sites": [["Rb", "1a", 0, 0, 0], ["Hg", "3g", 0.5, 0, 0.5], ["F", "3f", 0.5, 0, 0], ["F", "6m", 0.1936, 0.3872, 0.5]], "relaxed_in": "r²SCAN", "before_relaxation": {"source": "a calculated one from the Alexandria database", "space_group": "P6/mmm", "cell": {"a": 8.314, "c": 4.374}, "sites": [["Rb", "1a", 0, 0, 0], ["Hg", "3g", 0.5, 0, 0.5], ["F", "3f", 0.5, 0, 0], ["F", "6m", 0.1933, 0.3866, 0.5]]}}, "notes_on_the_results": {"notes": ["Through its 6 F, Hg shares corners with 6 Hg (Hg–F–Hg 137 to 180°). That count leaves out Rb.", "The relaxed crystal is itself among the listed phases, one from Alexandria.", "This is the lowest state found from eight collinear starts. The list's distances and energies, per Hg, are from rougher runs with fewer k-points, on the structure relaxed from parallel spins. The differences below zero are too small for those runs to tell, and the lowest had no final run.", "By the formula's charges, there are holes on its Hg or its anions, which r²SCAN may spread too far. So the real crystal may have moments or a gap, as most other salts with such holes do in our calculations."]}, "run_times": {"relaxation_and_ground_state": ["The learned potential PET-MAD, first guess at the structure, which DFT may not use (13 atoms): 10 s on 4 vCPUs (AMD EPYC).", "r²SCAN single point, 7 runs (13 atoms): from 8 s (112 k-points, light settings) to 29 s (112 k-points, spin-polarised, light settings) on 4 vCPUs (Intel Xeon), summing to 1.9 min.", "r²SCAN single point, 4 runs (26 atoms, spin-polarised, light settings): from 11 s (4×4×4 k-mesh) to 26 s (64 k-points) on 16 vCPUs (Intel Xeon), summing to 75 s.", "r²SCAN relaxation, 6 runs (13 atoms): from 10 s (225 k-points, 6 steps) to 30 s (225 k-points, spin-polarised, 4 steps) on 16 vCPUs (Intel Xeon), summing to 1.8 min.", "r²SCAN single point with band energies (13 atoms, 225 k-points, bands at 98 k-points): 8 s on 16 vCPUs (Intel Xeon).", "r²SCAN single point with density of states (13 atoms, 112 k-points, 896-point k-mesh for the density of states): 10 s on 16 vCPUs (Intel Xeon).", "r²SCAN+SOC single point with density of states (13 atoms, 112 k-points, 896-point k-mesh for the density of states): 17 s on 16 vCPUs (Intel Xeon).", "Together these used 67 vCPU-minutes."]}}